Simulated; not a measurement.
{"material": "AlN with Sc on 25% of the cation sites, as a (0001) film at -3% biaxial strain", "series": ["AlN with n Sc on cation sites, in a cell of 48 formula units, as a film at -3% strain: the number n changes", "AlN with 12 Sc on cation sites, in a cell of 48 formula units, as a film: the strain changes"], "method": "Plane-wave PAW DFT in our DFT code, with static nuclei, in a neutral periodic cell of 48 formula units, Al36Sc12N48. Structures were searched with the learned potential PET-MAD, which also proposed the steps, and relaxed on r²SCAN+rVV10's forces at the k-point (¼, ¼, ¼). Values in r²SCAN, PBEsol and LDA are each relaxed again in that functional, on its own lattice, and HSE06's are single points on the r²SCAN+rVV10 structures. Energies, gaps and charges are taken on four k-points that include Γ, after a search for lower electronic states, which also tries spin in the main method, and in the others if the gap is narrow. A gap is between the last filled and the first empty level there, a defect's included. The smooth cutoff is centred at 570 eV, or 510 eV in HSE06. The film is a bulk cell with no surfaces, whose plane is held at this strain from the same composition's stress-free wurtzite phase (positive is tensile). Its height is free. The cations are in one fixed quasi-random arrangement. Coordinations are Hoppe's effective ones, with their weighted bond lengths. The dopants' and vacancies' sites aren't searched again in the reversed state, so it can differ in energy. Uniform reversal is a climbing elastic band on which the columns of atoms along c are held in step. The atoms are otherwise free. A barrier is its top over the starting state. That top wasn't tested for a second unstable direction, so a lower way may lie beside it. The polarisation is half the charge that a reversal moves along c, by Berry phases. Those phases, and the images' and the reversed state's energies, are at (¼, ¼, ¼). The steepest slope is the field along c at which the band's own path would run downhill throughout. Nothing is relaxed in a field, so it only estimates the intrinsic coercive field. Real films switch by nuclei and moving walls, at lower fields. The free path holds no atoms, and its barrier depends on the cell's size. It was searched with PET-MAD, on which its way between the saddles rests. The other methods have only the saddle that is highest in the main one.", "known_errors": ["The checks against measurements give mean differences, for r²SCAN+rVV10 unless another method is named. Our marks were set beforehand. A value's is in brackets, and changes between compositions or stresses have to be within 50% of their size, with 80% going the right way.", "The polarisation, against the remanent one of AlScN, AlBN, AlYN, AlGdN, GaScN and ZnMgO films: 7% off on 15 values (mark 10%); the changes are 37% off; 6 of 6 go the right way. This met our marks.", "The steepest slope of a uniform reversal's energy against its polarisation, in stress-free cells, against alloy films' coercive fields: 4.0 times as large on 9 values (mark 50%). This missed our marks. In clamped AlScN it's 6 times. Films switch by nuclei and moving walls.", "That slope's relative changes, against those of coercive fields: the changes are 39% off; 12 of 14 go the right way. This met our marks.", "Barriers have no measured values. Other dopants weren't checked, nor the effects of vacancies.", "VASP's r²SCAN+rVV10 differs by 1% on 6 barriers (of 228 meV per formula unit on average).", "In undoped crystals, on 24 barriers (of 409 meV per formula unit on average), the differences from the RPA are 3% for r²SCAN+rVV10, 4% for r²SCAN, 8% for PBEsol, 4% for LDA and 2% for HSE06.", "The free path is searched twice, the second time harder, and the lower sound one is kept. ", "Our DFT code warns that the Berry phases' mesh is coarse, but 2×2×4 k-points changed 7 polarisations by 0.2% at most.", "Another quasi-random arrangement of the dopants changed 12 uniform barriers by 4% on average, and 19 meV per formula unit at most."], "starting_state": {"r²SCAN+rVV10": {"a_A": 3.124, "c_A": 5.141, "c_over_a": 1.646, "mean_u": 0.3782, "least_and_most_buckling_of_a_column_A": [0.44, 0.71], "volume_per_cation_site_A3": 21.72, "by_element": {"Al": {"coordination": 4.0, "bond_A": 1.878, "bader_charge_e": 2.5}, "Sc": {"coordination": 4.0, "bond_A": 2.045, "bader_charge_e": 1.87}, "N": {"coordination": 3.8, "bond_A": 1.906, "bader_charge_e": -2.34}}, "mean_stress_in_the_plane_GPa": -11.7}, "gap_eV": {"r²SCAN+rVV10": 4.05, "HSE06": 4.96}}, "uniform_reversal": {"by the layered hexagonal structure": {"motion": "Each buckled layer flattens, and buckles the other way.", "barrier_meV_per_formula_unit": {"r²SCAN+rVV10": 529.9, "r²SCAN": 534.4, "PBEsol": 482.7, "LDA": 488.7, "HSE06": 523.5}, "polarisation_uC_per_cm2": {"r²SCAN+rVV10": 134.4, "r²SCAN": 134.2, "PBEsol": 133.7, "LDA": 135.6}, "steepest_slope_as_a_field_there_and_back_MV_per_cm": {"r²SCAN+rVV10": [40.8, 40.6], "r²SCAN": [40.9, 40.8], "PBEsol": [37.6, 37.5], "LDA": [38.8, 38.7]}, "reversed_state's_energy_meV_per_formula_unit": {"r²SCAN+rVV10": 4.1, "r²SCAN": 4.1, "PBEsol": 3.3, "LDA": 3.5}, "r²SCAN+rVV10": {"anions'_mean_travel_against_the_cations_A": 1.254, "effective_charge_of_an_anion_over_that_travel_e": -2.91, "images": {"charge_switched_uC_per_cm2": [0.0, 6.4, 18.4, 38.4, 65.6, 98.4, 134.5, 170.5, 203.2, 230.4, 250.3, 262.4, 268.8], "energy_meV_per_formula_unit": [0.0, 20.4, 82.8, 189.5, 334.3, 471.8, 529.5, 472.2, 335.0, 190.5, 84.8, 23.8, 4.1], "largest_force_left_eV_per_A": 0.03}}, "top": {"r²SCAN+rVV10": {"a_A": 3.124, "c_A": 4.639, "c_over_a": 1.485, "mean_u": 0.5003, "least_and_most_buckling_of_a_column_A": [-0.01, 0.0], "volume_per_cation_site_A3": 19.6, "by_element": {"Al": {"coordination": 3.1, "bond_A": 1.77, "bader_charge_e": 2.52}, "Sc": {"coordination": 3.9, "bond_A": 1.981, "bader_charge_e": 1.83}, "N": {"coordination": 3.1, "bond_A": 1.803, "bader_charge_e": -2.35}}, "mean_stress_in_the_plane_GPa": -50.9}, "gap_eV": {"r²SCAN+rVV10": 2.19, "HSE06": 2.95}}}}, "lowest_free_path_found": {"search": "PET-MAD relaxed 10 paths, towards 1 reversed state. The one that was kept, by its r²SCAN+rVV10 top, began as the route by the layered hexagonal structure, taken by single columns. It has 23 high summits in PET-MAD, of which r²SCAN+rVV10 refined 1.", "barrier_meV_per_formula_unit": {"r²SCAN+rVV10": 86.6, "r²SCAN": 81.6, "PBEsol": 83.7, "LDA": 88.0, "HSE06": 80.4}, "r²SCAN+rVV10": {"barrier_eV_per_cell": 4.16, "barrier_over_the_lowest_uniform_one": 0.16, "columns_at_the_top": {"under a fifth of the way": 7, "on their way": 1, "over four fifths of the way": 16}}, "top": {"r²SCAN+rVV10": {"a_A": 3.124, "c_A": 5.277, "c_over_a": 1.689, "mean_u": 0.5471, "least_and_most_buckling_of_a_column_A": [-0.76, 0.76], "volume_per_cation_site_A3": 22.29, "by_element": {"Al": {"coordination": 3.9, "bond_A": 1.873, "bader_charge_e": 2.5}, "Sc": {"coordination": 3.9, "bond_A": 2.043, "bader_charge_e": 1.87}, "N": {"coordination": 3.8, "bond_A": 1.901, "bader_charge_e": -2.34}}, "mean_stress_in_the_plane_GPa": -11.2}, "gap_eV": {"r²SCAN+rVV10": 3.95, "HSE06": 4.74}}}, "changes": {"from": "AlN with Sc on 25% of the cation sites, as a (0001) film at 0% biaxial strain", "the barrier to uniform reversal by the layered hexagonal structure, in meV per formula unit": {"r²SCAN+rVV10": 247.7, "r²SCAN": 242.9, "PBEsol": 242.5, "LDA": 252.2, "HSE06": 243.5, "methods_agree_on_the_sign": "yes"}, "the barrier on the lowest free path found, in meV per formula unit": {"r²SCAN+rVV10": 9.8, "r²SCAN": 7.2, "PBEsol": 10.3, "LDA": 12.1, "HSE06": 6.5, "methods_agree_on_the_sign": "yes"}, "the polarisation that reverses by the layered hexagonal structure, in μC/cm²": {"r²SCAN+rVV10": 17.5, "r²SCAN": 17.0, "PBEsol": 18.1, "LDA": 19.0, "methods_agree_on_the_sign": "yes"}}, "r²SCAN+rVV10_structure_at_the_top_by_the_layered_hexagonal_structure": {"cell_A": [[9.371, 0.0, 0.0], [0.0, 10.82, 0.0], [0.0, 0.0, 9.277]], "fractional_positions": {"Al": "0.9961 0.0100 0.9750; 0.1530 0.2571 0.9602; 0.9989 0.1660 0.2303; 0.1649 0.4115 0.2305; 0.9964 0.0017 0.4647; 0.1563 0.2500 0.4772; 0.9885 0.1672 0.7086; 0.1559 0.4178 0.7062; 0.0003 0.4970 0.9646; 0.0023 0.6712 0.2239; 0.1648 0.9244 0.2170; 0.9957 0.5038 0.4723; 0.1604 0.7529 0.4696; 0.9928 0.6671 0.7148; 0.1595 0.9210 0.7223; 0.3272 0.1740 0.2182; 0.5033 0.4065 0.2237; 0.5065 0.2456 0.4744; 0.3312 0.4924 0.9668; 0.5009 0.7387 0.9642; 0.4993 0.9217 0.2239; 0.5030 0.7485 0.4745; 0.5062 0.9143 0.7150; 0.8363 0.2522 0.9746; 0.6665 0.1596 0.2175; 0.6717 0.9983 0.4706; 0.8282 0.2492 0.4651; 0.6750 0.1597 0.7249; 0.8399 0.4148 0.7169; 0.6752 0.5040 0.9672; 0.8341 0.7481 0.9701; 0.8384 0.9194 0.2296; 0.6758 0.5013 0.4707; 0.8344 0.7517 0.4688; 0.6765 0.6713 0.7165; 0.8397 0.9170 0.7096", "Sc": "0.1562 0.7523 0.9692; 0.3356 0.0034 0.9705; 0.5046 0.2541 0.9717; 0.3339 0.0009 0.4685; 0.3249 0.1706 0.7205; 0.5132 0.4179 0.7174; 0.3277 0.6604 0.2181; 0.3349 0.4918 0.4688; 0.3288 0.6690 0.7191; 0.6749 0.9882 0.9694; 0.8408 0.4154 0.2205; 0.6670 0.6709 0.2210", "N": "0.9999 0.0043 0.2243; 0.1598 0.2488 0.2238; 0.9938 0.1655 0.4697; 0.1491 0.4119 0.4690; 0.9983 0.0054 0.7156; 0.1424 0.2572 0.7145; 0.9957 0.1713 0.9697; 0.1639 0.4190 0.9684; 0.0177 0.5108 0.2215; 0.1570 0.7620 0.2141; 0.9991 0.6673 0.4734; 0.1536 0.9146 0.4665; 0.9978 0.5036 0.7157; 0.1484 0.7586 0.7247; 0.9838 0.6558 0.9655; 0.1552 0.9296 0.9730; 0.3338 0.0075 0.2227; 0.5009 0.2423 0.2178; 0.3306 0.1845 0.4758; 0.5222 0.4081 0.4775; 0.3341 0.9871 0.7177; 0.5142 0.2394 0.7272; 0.3167 0.1817 0.9637; 0.5058 0.4322 0.9629; 0.3362 0.4774 0.2280; 0.4923 0.7621 0.2269; 0.3294 0.6766 0.4706; 0.5141 0.9118 0.4746; 0.3229 0.4892 0.7087; 0.5140 0.7503 0.7119; 0.3380 0.6560 0.9675; 0.4988 0.8981 0.9645; 0.6687 0.9950 0.2188; 0.8308 0.2369 0.2288; 0.6669 0.1608 0.4673; 0.8364 0.4154 0.4660; 0.6730 0.9960 0.7215; 0.8284 0.2522 0.7111; 0.6820 0.1654 0.9748; 0.8363 0.4148 0.9717; 0.6577 0.4933 0.2154; 0.8463 0.7579 0.2310; 0.6692 0.6653 0.4658; 0.8348 0.9173 0.4691; 0.6902 0.5109 0.7230; 0.8350 0.7550 0.7080; 0.6706 0.6684 0.9721; 0.8549 0.9063 0.9703"}}, "run_times": ["one route's r²SCAN+rVV10 relaxations and elastic bands in our DFT code, with starts and steps from PET-MAD (96 atoms): 604 s on 8 vCPUs (AMD EPYC).", "a search for paths with PET-MAD, and its r²SCAN+rVV10 saddles in our DFT code, 2 runs (96 atoms): 2,680 to 4,368 s each on 16 vCPUs (AMD EPYC).", "r²SCAN+rVV10 single points in our DFT code, with a search for lower electronic states and Bader charges (96 atoms): 250 s on 16 vCPUs (AMD EPYC).", "the phases, bands and saddle relaxed again in r²SCAN, in our DFT code, with steps from PET-MAD (96 atoms): 519 s on 8 vCPUs (AMD EPYC).", "r²SCAN single points in our DFT code, with a search for lower electronic states (96 atoms): 87 s on 16 vCPUs (AMD EPYC).", "the phases, bands and saddle relaxed again in PBEsol, in our DFT code, with steps from PET-MAD (96 atoms): 473 s on 8 vCPUs (AMD EPYC).", "PBEsol single points in our DFT code, with a search for lower electronic states (96 atoms): 25 s on 16 vCPUs (AMD EPYC).", "the phases, bands and saddle relaxed again in LDA, in our DFT code, with steps from PET-MAD (96 atoms): 649 s on 8 vCPUs (AMD EPYC).", "LDA single points in our DFT code, with a search for lower electronic states (96 atoms): 22 s on 16 vCPUs (AMD EPYC).", "HSE06 single points in our DFT code, with a search for lower electronic states (96 atoms): 26 s on one H100.", "r²SCAN+rVV10 single points in our DFT code, with a search for lower electronic states and Berry phases (96 atoms): 273 s on 16 vCPUs (AMD EPYC).", "r²SCAN single points in our DFT code, with a search for lower electronic states and Berry phases (96 atoms): 155 s on 16 vCPUs (AMD EPYC).", "PBEsol single points in our DFT code, with a search for lower electronic states and Berry phases (96 atoms): 71 s on 16 vCPUs (AMD EPYC).", "LDA single points in our DFT code, with a search for lower electronic states and Berry phases (96 atoms): 58 s on 16 vCPUs (AMD EPYC)."]}